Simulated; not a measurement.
{"formula": "La2(HPO3)3·2H2O", "space_group": "P-1", "property": "lattice thermal conductivity", "of": {"temperature_K": 600}, "method": {"name": "the phonons' Boltzmann equation with three-phonon, four-phonon and isotope scattering, and wave-like tunnelling between branches, on forces from r²SCAN", "program": "The DFT code, phono3py 4.13 and FourPhonon 1.3, with our own scripts for the force constants", "known_error": "In our tests near 300 K, some in PBEsol, crystals that were too anharmonic for this method or had imaginary modes came out at 0.3 to 4 times the measured value."}, "notes": ["The crystal is taken as perfectly ordered, and any mixing of its elements on one kind of site, as in a solid solution, would usually lower the conductivity, and greatly if their masses differ widely.", "An element's sites are numbered in the order in which the structure lists them.", "Wavevectors q are in the reciprocal axes of the conventional cell.", "The remaining notes are on the crystal's structure and ground state.", "The gap in r²SCAN is typically 20 to 30% too narrow, by our tests."], "caution": "Some of these results are doubtful; see the notes after them.", "values": {"conductivity_W_per_m_K": null}, "structure": {"cell": {"a": 8.2, "b": 8.379, "c": 9.477, "alpha": 62.4, "beta": 68.06, "gamma": 75.33}, "sites": [["La", "2i", 0.0978, 0.0704, 0.1384], ["La", "2i", 0.3098, 0.7227, 0.5094], ["H", "2i", -0.026, 0.4762, 0.8701], ["H", "2i", 0.0671, 0.3905, 0.6113], ["H", "2i", 0.2608, 0.3277, 0.6034], ["H", "2i", 0.1714, 0.6117, 0.964], ["H", "2i", 0.2423, 0.3417, 0.3397], ["H", "2i", 0.4246, 0.5806, 0.1072], ["H", "2i", 0.4587, 0.8757, 0.8391], ["P", "2i", 0.1238, 0.2159, 0.3949], ["P", "2i", 0.3302, 0.9727, 0.7583], ["P", "2i", 0.5069, 0.3259, 0.8399], ["O", "2i", -0.0089, 0.8112, 0.4279], ["O", "2i", -0.0042, 0.7051, 0.7204], ["O", "2i", 0.0646, 0.6402, 0.0406], ["O", "2i", 0.1737, 0.4348, 0.5946], ["O", "2i", 0.1669, 0.0238, 0.884], ["O", "2i", 0.2273, 0.0472, 0.372], ["O", "2i", 0.2722, 0.8461, 0.7142], ["O", "2i", 0.3355, 0.2609, 0.9726], ["O", "2i", 0.3493, 0.8226, 0.1909], ["O", "2i", 0.4087, 0.1412, 0.6109], ["O", "2i", 0.4817, 0.4597, 0.6694]], "relaxed_in": "r²SCAN", "starting_structure": "a calculated one from the Materials Project"}, "ground_state": {"method": "r²SCAN", "program": "dft", "energy_above_hull_meV_per_atom": 31, "magnetic_order": "none"}, "notes_on_the_results": {"notes": ["The conductivity isn't settled, since at 600 K the calculated widths of its phonons are on average 82.5% of their frequencies, counting none as over 100%, and we trust this perturbation theory only up to 8%. Without four-phonon scattering, whose calculated rates are unsure once they are so high, the mean width would be 16.0%. The fitted force constants give no imaginary phonon.", "The solution itself came to 1.38 W/(m K), as a mean over directions. That and the figures below may be far off, and count as no values. In our tests, crystals that were too anharmonic mostly came out at 0.4 to 0.9 times their measured conductivities, but CuI at 4 times. The force constants were fitted to the forces in 142 randomly displaced supercells, with Born charges found by perturbation theory with r²SCAN.", "By direction, the solution came to 1.52 W/(m K) along a, 1.28 along b and 1.08 along c, and its principal values are 1.04, 1.33 and 1.76. The lowest lies 14° from c.", "The heat capacity is 2.73 MJ/(m³ K). In displacements as large as classical thermal motion's, the cubic forces are 22% of the harmonic ones. The strongest bonds set that figure, which says little of a loosely held atom. Over all the modes, most of which carry little heat, the phonons' widths are on average 82.5% of their frequencies, and would be 16.0% without four-phonon scattering. Four-phonon collisions make 79% of the scattering of those that carry the heat.", "Half of the heat is carried by phonons below 1101 cm⁻¹, and nine tenths below 1171, in a spectrum that reaches 3782 and whose widest gap runs from 2516 to 3307. Half is carried by free paths of over 0.11 nm, in modes that hold 1.1% of the heat capacity. Half is carried by phonons that are faster than 1.6 km/s, and half by those that live longer than 0.09 ps. These medians follow whichever modes still carry the heat, so more scattering can raise them.", "By frequency, in steps of 200 cm⁻¹ from zero, the shares of the heat are 19, 2, 1, 0, 2 and 76%. By branch, counted from the lowest at each wavevector, the first 6 carry 3, 7, 3, 0, 0 and 0%, and the other 132 together 87%.", "These are the 8 modes with the largest shares of the heat on this mesh of 75 wavevectors, each with its number of equivalent wavevectors, its frequency, speed and lifetime, and their joint share: branch 119 at q = (1/5, 0, 0), ×2, 1143 cm⁻¹, 3.7 km/s, 0.20 ps, 5.4%; branch 120 at q = (1/5, 0, 0), ×2, 1174 cm⁻¹, 3.4 km/s, 0.19 ps, 4.2%; branch 117 at q = (1/5, 1/5, 1/5), ×2, 1110 cm⁻¹, 2.0 km/s, 0.25 ps, 2.1%; branch 114 at q = (1/5, 0, 1/3), ×2, 1082 cm⁻¹, 2.6 km/s, 0.14 ps, 2.0%; branch 119 at q = (2/5, −1/5, 2/15), ×2, 1135 cm⁻¹, 2.5 km/s, 0.12 ps, 1.6%; branch 116 at q = (1/5, 0, 1/3), ×2, 1101 cm⁻¹, 2.7 km/s, 0.10 ps, 1.5%; branch 2 at q = (0, 1/5, 1/5), ×2, 25 cm⁻¹, 2.8 km/s, 0.04 ps, 1.4%; branch 120 at q = (−1/5, 1/5, 1/5), ×2, 1174 cm⁻¹, 2.3 km/s, 0.13 ps, 1.3%. The modes nearest Γ also stand for the longer waves that the mesh misses, so their shares, and those of the lowest frequencies, depend on the mesh. The four-phonon rates are sampled at random, so the lifetime and share of a mode that is scattered mostly that way can be far off.", "It would be 12% higher without four-phonon scattering, the same with one isotope of each element, and the same by relaxation times. Tunnelling between modes gives 100% of it, or 1.4 W/(m K), which is left out of the shares of the heat above. In grains of 100 nm, whose walls scatter every phonon, it is 1.38 W/(m K), or 100% as much. That includes 1.4 W/(m K) of tunnelling, which was calculated again with the walls' scattering added to the modes' widths. Of the heat in those grains, tunnelling aside, half is carried below 1101 cm⁻¹ and nine tenths below 1171, and the lowest three branches carry 13%. With tunnelling, the conductivity within such a grain is 1.52 W/(m K) along a, 1.28 along b and 1.08 along c. Tunnelling isn't calculated again for the mean values without four-phonon scattering and with one isotope of each element, but is held at 1.4 W/(m K).", "By the fitted force constants, the lowest optical mode at Γ is 69 cm⁻¹, with 49% of its kinetic energy on La (25% on La1 and 24% on La2) and 43% on O; and the lowest mode of the waves that double the cell, at q = (1/2, 1/2, 1/2), is 30 cm⁻¹, with 52% of its kinetic energy on La (31% on La2 and 21% on La1), 31% on O and 14% on P. Under 40 cm⁻¹ the fit can be off by tens of cm⁻¹, and can hide a weak instability. A mode can be low because its atoms are heavy, so these shares needn't show which atom is held most loosely.", "At 600 K its phonons are strongly damped. Heat then also shifts their frequencies, which is left out, and can change the value by a third or more. The widths and the four-phonon share may be too high, and the conductivity too low, since the crystal has stiff bonds, with phonons up to 3782 cm⁻¹, and where such bonds swing, as in a molecular ion, this method can overstate four-phonon scattering. Hydrogen's zero-point motion is large, and its effect on the force constants is left out. In our test, r²SCAN gave LiH 1.5 times its measured conductivity, and NaH 3 times a pressed pellet's.", "A separate calculation of its harmonic spectrum, by frozen waves, found no imaginary mode at its own wavevectors."]}, "run_times": {"this_property": ["Drawing of randomly displaced supercells: 11 s on 4 vCPUs (AMD EPYC).", "r²SCAN single point, 146 runs: from 6 s (184 atoms, 1 k-point) to 1.7 min (230 atoms, 4 k-points) on 16 vCPUs, summing to 76 min.", "r²SCAN DFPT permittivity and Born charges with their ground state (46 atoms, 3×3×3 k-mesh, further k-points of its own for the field's response): 43 s on 16 vCPUs (Intel Xeon).", "phono3py and FourPhonon, phonon Boltzmann transport with three-phonon scattering and randomly sampled four-phonon processes, after a fit of force constants to given forces (46 atoms, 75 three-phonon q-points): 84 min on 16 vCPUs (Intel Xeon).", "Together these used 43 vCPU-hours."]}}